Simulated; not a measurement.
{"formula": "TiV3", "space_group": "Fm-3m", "property": "magnetic ground state among collinear orders", "method": {"name": "r²SCAN", "program": "dft", "known_error": "On metals of V to Ni other than oxides and halides in our tests, it told rightly whether a magnet has a net moment or is an antiferromagnet in 82 of 96, made strong magnets' net moments 14% too large on average, and gave moments to 13 of 22 that have no magnetic order. Its competing phases and elements may have used any of our builds. Put on one zero, their energies agreed within 0.13 meV per atom in nine of ten, but about one magnetic run in fifty ended in another state."}, "notes": ["The moments are spins alone, and a site's is that within a sphere whose radius is about 0.4 of its atom's shortest bond.", "A label such as V1 counts that element's sites, in the structure's order.", "Moments that are too large can reverse the polarisation's sign, as they do in iron.", "In our tests r²SCAN made most magnetic metals' net moments too large, a few by over half. A weak moment can be several times too large, and even a large one may not be real.", "r²SCAN's large moments on V made several metals' volumes over 5% too large in our tests."], "caution": "Some of these results are doubtful; see the notes after them.", "values": {"magnetic_order": "ferrimagnetic", "kind_of_order_is_decided_in_this_method": false, "net_moment_μB_per_formula_unit": 0.88, "magnetisation_T": 0.17, "site_moments_μB": {"Ti": -0.09, "V1": 0.86, "V2": [1.71, -1.71]}, "spin_polarisation_at_fermi_level_percent": -3, "list_of_orders": [{"order": "the ground state's order (spins opposed in half of the V1–V2 pairs at 2.68 Å and all of the V2–V2 pairs at 3.09 Å)", "energy_meV_per_magnetic_atom": -40}, {"order": "spins opposed in 3/4 of the V1–V2 pairs at 2.68 Å and half of the V2–V2 pairs at 3.09 Å", "energy_meV_per_magnetic_atom": -7.5}, {"order": "spins opposed in all of the V1–V2 pairs at 2.68 Å and none of the V2–V2 pairs at 3.09 Å (0.8 μB on Ti)", "energy_meV_per_magnetic_atom": 0}]}, "structure": {"cell": {"a": 6.2}, "sites": [["Ti", "4a", 0, 0, 0], ["V", "4b", 0.5, 0.5, 0.5], ["V", "8c", 0.25, 0.25, 0.25]], "relaxed_in": "r²SCAN", "starting_structure": "a calculated one from the Alexandria database"}, "ground_state": {"method": "r²SCAN", "program": "dft", "energy_above_hull_meV_per_atom": 21}, "notes_on_the_results": {"notes": ["By their coarse meshes of k-points, the list's energies can be several meV off.", "The polarisation is averaged over about 0.1 eV, and is negative since it favours the minority spin.", "The magnetic order is undecided, since most of the net moment is that of V spins, alone or in chains or layers, on which the other spins' couplings largely cancel, and no order was obtained that differs only in that these alternate. The values are for the one that ends lowest. Spins are opposed in half of the V1–V2 pairs at 2.68 Å and in all of the V2–V2 pairs at 3.10 Å.", "This is the lowest state found from 13 collinear starts. The list's distances and energies, per V, are from rougher runs with fewer k-points, on the structure relaxed from parallel spins. With the two compared states relaxed and with the full k-points, this state lies 39 meV per V below the state that parallel spins led to. Some spins of a parallel start turned over by themselves, so there is no relaxed parallel state to compare with. The list leaves out further states, from +3.8 up."]}}